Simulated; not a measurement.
{"formula": "CoRh2Pt5", "space_group": "Fmmm", "property": "magnetic ground state among collinear orders", "method": {"name": "r²SCAN", "program": "dft", "known_error": "On metals of V to Ni other than oxides and halides in our tests, it told rightly whether a magnet has a net moment or is an antiferromagnet in 82 of 96, made strong magnets' net moments 14% too large on average, and gave moments to 13 of 22 that have no magnetic order. Its competing phases and elements may have used any of our builds. Put on one zero, their energies agreed within 0.13 meV per atom in nine of ten, but about one magnetic run in fifty ended in another state."}, "notes": ["The moments are spins alone, and a site's is that within a sphere whose radius is about 0.4 of its atom's shortest bond.", "A label such as Pt1 counts that element's sites, in the structure's order.", "The values with spin–orbit coupling rest on a further run, with no atom moved and the spins started along c. All the others leave it out.", "Moments that are too large can reverse the polarisation's sign, as they do in iron.", "r²SCAN puts the magnetic metals Cr, Fe and Co too low in energy beside many of their compounds, so one that has been made can seem unstable, most of all where that element is among its competing phases.", "In our tests r²SCAN made most magnetic metals' net moments too large, a few by over half. A weak moment can be several times too large, and even a large one may not be real.", "The magnetic orders were compared without spin–orbit coupling, which is strong on Rh, and can change which is lowest."], "caution": "Some of these results are doubtful; see the notes after them.", "values": {"magnetic_order": "ferromagnetic", "kind_of_order_is_decided_in_this_method": true, "net_moment_μB_per_formula_unit": 6.22, "magnetisation_T": 0.62, "site_moments_μB": {"Co": 2.31, "Rh": 1.03, "Pt1": 0.35, "Pt2": 0.44}, "spin_polarisation_at_fermi_level_percent": -15, "with_spin_orbit": {"sizes_of_spin_moments_μB": {"Co": 2.28, "Rh": 0.89, "Pt": 0.37}, "net_spin_moment_μB_per_formula_unit": 5.66}, "without_it_on_the_same_k_points": {"sizes_of_spin_moments_μB": {"Co": 2.31, "Rh": 0.99, "Pt": 0.4}, "net_spin_moment_μB_per_formula_unit": 6.05}, "list_of_orders": [{"order": "parallel spins", "energy_meV_per_magnetic_atom": 0}, {"order": "spins opposed in all of the Rh–Rh pairs at 2.73 Å and all at 3.90 Å (0.4 μB on Rh)", "energy_meV_per_magnetic_atom": 106}, {"order": "spins opposed in half of the Rh–Rh pairs at 2.73 Å and half at 3.90 Å (0.4 μB on Rh)", "energy_meV_per_magnetic_atom": 124}, {"order": "spins opposed in all of the Rh–Rh pairs at 2.73 Å and none at 3.90 Å (0.3 μB on Rh)", "energy_meV_per_magnetic_atom": 143}]}, "structure": {"cell": {"a": 5.466, "b": 7.799, "c": 10.958}, "sites": [["Co", "4a", 0, 0, 0], ["Rh", "8i", 0, 0, 0.2504], ["Pt", "4b", 0, 0, 0.5], ["Pt", "16j", 0.25, 0.25, 0.125]], "relaxed_in": "r²SCAN", "starting_structure": "a calculated one from the Alexandria database"}, "ground_state": {"method": "r²SCAN", "program": "dft", "energy_above_hull_meV_per_atom": 23}, "notes_on_the_results": {"notes": ["By their coarse meshes of k-points, the list's energies can be several meV off.", "The polarisation is averaged over about 0.1 eV, and is negative since it favours the minority spin.", "This is the lowest state found from 13 collinear starts. The list's distances and energies, per Co, are from rougher runs with fewer k-points, on the structure relaxed from parallel spins. With the two compared states relaxed and with the full k-points, the best other state lies 95 meV per Co higher. The list leaves out further states, from +148 up."]}}